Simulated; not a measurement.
{"formula": "BeS0.631Se0.369", "space_group": "F-43m", "property": "random alloy", "of": {"alloy": "BeS1-xSex", "x": 0.369}, "method": {"name": "r²SCAN on a special quasirandom cell of 130 atoms, at 0 K and without the entropy of mixing; the gap is HSE06's without spin–orbit coupling, self-consistent on one k-point, plus what a dense mesh adds in the end members, and with degenerate band edges averaged", "program": "The DFT code, and icet 4.0 for the arrangement", "known_error": "In our tests on 14 alloys of tetrahedral semiconductors, the gap (with spin–orbit coupling, where that was calculated) was on average 0.2 eV narrower than the measured one (mostly at low temperature); outside the nitrides the bowing was on average 0.1 eV off, and usually too small; and six alloys' interaction parameters lay on average 0.03 eV from those fitted to phase diagrams, usually above."}, "notes": ["The distances are means over each shared site's 4 nearest atoms.", "The formation energy is relative to hcp Be, orthorhombic S₈ and trigonal Se.", "Our list of phases has no other structure of this formula, so none was compared."], "structure": {"cell": {"a": 4.977}, "sites": [["Be", "4a", 0, 0, 0], [{"S": 0.631, "Se": 0.369}, "4c", 0.25, 0.25, 0.25]], "relaxed_in": "r²SCAN", "starting_structure": "one between the relaxed BeS and BeSe, both begun in the structure of BeS, which is a measured one from the Crystallography Open Database"}, "values": {"band_gap_eV": 3.73, "band_gap_with_spin_orbit_eV": 3.64, "gap_type": "indirect", "valence_top_at": "Γ", "conduction_bottom_at": "X", "bowing_at_this_x_eV": 0.6, "bowing_with_spin_orbit_eV": 0.67, "end_members_gaps_in_this_structure_eV": {"BeS": 4.09, "BeSe": 3.49}, "mixing_energy_meV_per_atom": 12.6, "interaction_parameter_eV_per_shared_site": 0.108, "formation_energy_eV_per_atom": -1.105, "density_g_per_cm3": 3.15, "volume_Å3_per_atom": 15.41, "volume_above_vegards_law_percent": 0.0, "mean_nearest_neighbour_distances_Å": {"Be–S": 2.12, "Be–Se": 2.21}}, "ground_state": {"method": "r²SCAN", "program": "dft", "energy_above_hull_meV_per_atom": 13}, "notes_on_the_results": {"notes": ["The gap with spin–orbit coupling is HSE06's, less the 0.09 eV that the coupling takes from r²SCAN's gap in this cell.", "The structure is the supercell's average, in BeS's symmetry, and the atoms lie up to 0.13 Å from its sites. A learned potential took the relaxation's first steps, and DFT finished it."]}, "run_times": {"this_property": ["r²SCAN single point, 6 runs (2 atoms): from 3 s (10×10×10 k-mesh) to 8 s (520 k-points) on 4 vCPUs, summing to 31 s.", "r²SCAN relaxation, 2 runs (2 atoms, 7×7×7 k-mesh): 3 s (2 steps) and 5 s (4 steps) on 4 vCPUs.", "r²SCAN relaxation (130 atoms, 2×2×2 k-mesh, 4 steps): 76 s on 16 vCPUs (AMD EPYC).", "r²SCAN single point with band energies, 9 runs (2 atoms): from 3 s (7×7×7 k-mesh, bands at 13 k-points) to 6 s (7×7×7 k-mesh, bands at 11 k-points) on 4 vCPUs, summing to 36 s.", "r²SCAN single point with band energies (130 atoms, 1 k-point, bands at 4 k-points): 22 s on 16 vCPUs (AMD EPYC).", "The learned potential PET-MAD, first guess at the structure, which DFT may not use (2 atoms): 12 s on 4 vCPUs (AMD EPYC).", "The learned potential PET-MAD, relaxations of the shaken end members, with the choice of their supercell (130 atoms): 83 s on 4 vCPUs (AMD EPYC).", "HSE06 single point with band energies, 4 runs (2 atoms, bands at 2 k-points): from 5 s (6×6×6 k-mesh) to 9 s (65 k-points) on 16 vCPUs, summing to 25 s.", "icet and the learned potential PET-MAD, search for a special quasirandom structure, and its relaxation to start DFT from (130 atoms): 67 s on 4 vCPUs (AMD EPYC).", "r²SCAN+SOC single point with band energies, 2 runs (2 atoms, 65 k-points, bands at 2 k-points): 4 to 5 s each on 4 vCPUs (AMD EPYC).", "r²SCAN+SOC single point with band energies (130 atoms, 1 k-point, bands at 2 k-points): 73 s on 16 vCPUs (AMD EPYC).", "HSE06 single point with unfolded bands (130 atoms, 1 k-point, bands at 2 k-points): 10 min on 16 vCPUs (AMD EPYC).", "Together these used 3.8 vCPU-hours.", "Its runs, timed or not, include those on its pure end members."]}}